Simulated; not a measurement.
{"formula": "MnFeZnN", "space_group": "R3m", "property": "magnetic ground state among collinear orders", "method": {"name": "r²SCAN", "program": "dft", "known_error": "On metals of V to Ni other than oxides and halides in our tests, it told rightly whether a magnet has a net moment or is an antiferromagnet in 82 of 96, made strong magnets' net moments 14% too large on average, and gave moments to 13 of 22 that have no magnetic order. Its competing phases and elements may have used any of our builds. Put on one zero, their energies agreed within 0.13 meV per atom in nine of ten, but about one magnetic run in fifty ended in another state."}, "notes": ["The moments are spins alone, and a site's is that within a sphere whose radius is about 0.4 of its atom's shortest bond.", "Plain r²SCAN's moments in the antiferromagnetic metals that we tested were about right where the measured ones are large, but 1 to 2 μB too high where those are about 2 μB or less. Plain r²SCAN also gives moments, small or large, to many metals that have no magnetic order.", "r²SCAN puts the magnetic metals Cr, Fe and Co too low in energy beside many of their compounds, so this crystal's energy above the hull may be too high."], "caution": "Some of these results are doubtful; see the notes after them.", "structure": {"cell": {"a": 2.842, "c": 19.719}, "sites": [["Mn", "3a", 0, 0, 0], ["Fe", "3a", 0, 0, 0.217], ["Zn", "3a", 0, 0, 0.4428], ["N", "3a", 0, 0, 0.6079]], "relaxed_in": "r²SCAN", "starting_structure": "a calculated one from the Alexandria database"}, "values": {"magnetic_order": "antiferromagnetic", "kind_of_order_is_decided_in_this_method": true, "net_moment_μB_per_formula_unit": 0.0, "site_moments_μB": {"Mn": [3.05, -3.05], "Fe": [2.65, -2.65], "Zn": [0.04, -0.04]}, "list_of_orders": [{"order": "spins opposed in 2/3 of the Fe–Mn pairs at 2.82 Å, none at 4.00 Å and all at 4.28 Å", "energy_meV_per_magnetic_atom": -139}, {"order": "the ground state's order (spins opposed in 2/3 of the Fe–Mn pairs at 2.82 Å, none at 4.00 Å and none at 4.28 Å)", "energy_meV_per_magnetic_atom": -137}, {"order": "spins opposed in 1/3 of the Fe–Mn pairs at 2.82 Å, all at 4.00 Å and none at 4.28 Å", "energy_meV_per_magnetic_atom": -77}, {"order": "Fe opposed to Mn (spins opposed in all of the Fe–Mn pairs at 2.82 Å, all at 4.00 Å and all at 4.28 Å)", "energy_meV_per_magnetic_atom": -47}, {"order": "parallel spins", "energy_meV_per_magnetic_atom": 0}]}, "ground_state": {"method": "r²SCAN", "program": "dft", "energy_above_hull_meV_per_atom": 144}, "notes_on_the_results": {"notes": ["By their coarse meshes of k-points, the list's energies can be several meV off.", "Spins are opposed in 2/3 of the Fe–Mn pairs at 2.82 Å and in 2/3 of the Fe–Fe pairs at 2.84 Å. The spins form alternating (110) layers, 1.4 Å apart. The pairs that N bridges at over 140° are Fe–N–Mn at 4.00 Å (179°), all parallel.", "This is the lowest state found from 23 collinear starts. The list's distances and energies, per Mn or Fe atom, are from rougher runs with fewer k-points, on one structure close to the final one. With the two compared states relaxed and with the full k-points, this state lies 89 meV per Mn or Fe atom below parallel spins. The list leaves out further states, from −30 up.", "In its magnetic order, a distortion strains the crystal by up to 2.1% and shifts atoms by up to 0.06 Å, which is averaged out in the structure that is given. Before that averaging, Fe has 3 N (1 at 1.90 and 2 at 2.05 Å); Mn has 3 N (1 at 1.96 and 2 at 2.03 Å)."]}}